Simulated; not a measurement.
{"formula": "Pd3Ga", "space_group": "P4/mbm", "property": "relaxed structure and formation energy", "method": {"name": "r²SCAN", "program": "dft", "known_error": "On alloys and other crystals with few anions or none in our tests, it missed measured formation enthalpies by 0.05 eV per atom and volumes by 1.5% on average. Its competing phases and elements may have used any of our builds. Put on one zero, their energies agreed within 0.13 meV per atom in nine of ten, but about one magnetic run in fifty ended in another state."}, "notes": ["A learned potential took the relaxation's first steps, and DFT finished it. No distortion of lower symmetry was looked for, except any that an order of spins or orbitals brings, so the crystal may be unstable against one.", "The hull is built from a list of measured and predicted phases of these elements, in the same method. Most of those were relaxed by a learned potential and then loosely by DFT, which in a few left the potential's cell as it was.", "In our tests the cohesive energies of 22 transition metals missed by 0.4 eV per atom on average, and a compound carries its elements' errors in proportion.", "The states at the Fermi level are averaged over about 0.1 eV.", "A label such as Pd1 counts that element's sites, in the structure's order.", "The formation energy is relative to fcc Pd (ferromagnetic in r²SCAN, unlike the real metal; the moments lower that metal by about 10 meV per Pd atom) and α-Ga."], "structure": {"cell": {"a": 5.371, "c": 4.096}, "sites": [["Pd", "2a", 0, 0, 0], ["Pd", "4h", 0.1918, 0.6918, 0.5], ["Ga", "2d", 0, 0.5, 0]], "relaxed_in": "r²SCAN", "before_relaxation": {"source": "a guess, made by putting other elements into another crystal's structure, and relaxing or resizing it with learned potentials", "space_group": "P4/mbm", "cell": {"a": 5.379, "c": 4.079}, "sites": [["Pd", "2a", 0, 0, 0], ["Pd", "4h", 0.1967, 0.6967, 0.5], ["Ga", "2d", 0, 0.5, 0]]}}, "values": {"formation_energy_eV_per_atom": -0.492, "energy_above_hull_meV_per_atom": 14, "cohesive_energy_eV_per_atom": 4.28, "band_gap_eV": 0.0, "states_at_fermi_level_per_eV_per_atom": 0.45, "unenhanced_sommerfeld_coefficient_mJ_per_K2_per_mol_of_atoms": 1.07, "density_g_per_cm3": 10.93, "volume_Å3_per_atom": 14.77, "magnetic_order": "none", "dimensions_of_bonding": 3, "is_polar": false, "nearest_neighbours_Å": {"Pd–Ga": 2.51}, "neighbours": {"Pd1": "4 Ga at 2.69 Å and 8 Pd at 2.83 Å [cuboctahedron]", "Pd2": "4 Ga (2 at 2.51 and 2 at 3.11 Å) and 9 Pd (4 at 2.76, 4 at 2.83 and 1 at 2.91 Å)", "Ga": "12 Pd (4 at 2.51, 4 at 2.69 and 4 at 3.11 Å)"}, "shortest_distances_of_other_pairs_Å": {"Ga–Ga": 3.8}, "lowest_mixture_of_other_formulas": [{"formula": "Pd13Ga5", "space_group": "C2/m", "share_of_atoms": 0.75, "formation_energy_eV_per_atom": -0.558, "structure_is_from": "the Materials Project"}, {"formula": "Pd5Ga", "space_group": "Pnma", "share_of_atoms": 0.25, "formation_energy_eV_per_atom": -0.351, "structure_is_by_analogy": true}], "energy_above_that_mixture_meV_per_atom": 14}, "notes_on_the_results": {"notes": ["Another structure of this formula, one built by analogy with a form of Pt₃Ga, in space group I4/mcm, lies 1 meV per atom above the crystal, which counts as a tie, and has nearly the same volume.", "The relaxed crystal is itself among the listed phases, one built by analogy with a form of Pt₃Ga.", "No lower state came from starting with parallel spins."]}, "run_times": {"relaxation_and_ground_state": ["The learned potential PET-MAD, first guess at the structure, which DFT may not use (8 atoms): 9 s on 4 vCPUs (Intel Xeon).", "r²SCAN single point, 5 runs (8 atoms): from 7 s (300 k-points, light settings) to 14 s (768 k-points) on 4 vCPUs (AMD EPYC), summing to 52 s.", "r²SCAN relaxation (8 atoms, 300 k-points, 5 steps): 16 s on 4 vCPUs (AMD EPYC).", "r²SCAN single point with band energies (8 atoms, 360 k-points, bands at 181 k-points): 14 s on 4 vCPUs (AMD EPYC).", "Together these used 6.1 vCPU-minutes."]}}